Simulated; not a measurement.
{"formula": "Ta5Nb6Rh", "space_group": "Cmmm", "property": "electric field gradients and quadrupole couplings", "method": {"name": "r²SCAN", "program": "dft", "known_error": "In our tests on 74 crystals, 83 quadrupole couplings of various elements lay typically 10% from the measured ones, and within 25% four times in five, though small ones can be far off."}, "notes": ["Spin–orbit coupling is left out, which can move the gradients at and beside Ta. In our tests it moved some heavy elements' by next to nothing, and Bi's in Bi₂Se₃ by over half."], "caution": "Some of these results are doubtful; see the notes after them.", "values": {"sites": null}, "structure": {"cell": {"a": 4.642, "b": 13.817, "c": 6.582}, "sites": [["Ta", "2a", 0, 0, 0], ["Ta", "4i", 0, 0.3345, 0], ["Ta", "4j", 0, 0.332, 0.5], ["Nb", "4l", 0, 0.5, 0.252], ["Nb", "8n", 0, 0.1655, 0.2518], ["Rh", "2d", 0, 0, 0.5]], "relaxed_in": "r²SCAN", "starting_structure": "a calculated one from the Alexandria database"}, "ground_state": {"method": "r²SCAN", "program": "dft", "energy_above_hull_meV_per_atom": 45, "magnetic_order": "none"}, "notes_on_the_results": {"notes": ["The gradients are for atoms at rest. Vzz is the tensor's principal value of largest size, in 10²¹ V/m², and η its asymmetry. C_Q is the size of eQVzz/h, for ⁹³Nb, which has spin 9/2 and Q = −320 mb (Stone, IAEA, INDC(NDS)-0833, 2021). A site's number counts its element's sites in the structure's order. None is given as a value, since a gradient at Nb didn't settle.", "At Nb1, Vzz = +1.73 along c and η = 0.40, so ⁹³Nb has C_Q = 13.4 MHz and its highest NQR line at 2.20 MHz.", "The gradient at Nb2 didn't settle, since its Vzz of about −0.33 changes by 0.19 on a coarser mesh of k-points.", "By Löwdin's projections, Nb1's d orbitals hold 4.34 electrons, and dxy + dx²−y² − (dxz + dyz)/2 − dz² is 0.00, with z along the axis of Vzz. These counts move charge from anions to cations, so they compare only between sites with like neighbours, and to about 0.03 electron. A positive imbalance makes Vzz more positive, but uneven p orbitals, which aren't counted, often outweigh it.", "Vzz at other sites: Ta1 +21.0, Ta2 +0.83, Ta3 −12.2, Rh +0.89. Vzz at Ta2 is unsure, since it changes much with the k-points.", "At another element's site that isn't called unsure, a coarser mesh of k-points may change the gradient by up to a quarter, or by 0.04 × 10²¹ V/m² where it is small."]}, "run_times": {"this_property": ["r²SCAN single point with electric field gradients, 2 runs (12 atoms): 12 s (432 k-points) and 16 s (900 k-points) on 16 vCPUs (AMD EPYC).", "r²SCAN single point (12 atoms, 432 k-points): 15 s on 16 vCPUs (AMD EPYC).", "Together these used 11 vCPU-minutes."]}}